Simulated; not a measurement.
{"formula": "Ba2LaCo2TaO8", "space_group": "P2/m", "property": "magnetic ordering temperature, exchange couplings and magnons", "method": {"name": "r²SCAN linear response, with a classical Monte Carlo", "program": "The DFT code and UppASD 6.0.2", "known_error": "On insulators it came within a fifth of the measured ordering temperature for 10 of 16 in our first test, but within a quarter for only 3 of 11 in a second, where it gave 0.5 to 5 times the measured one."}, "notes": ["The spins are turned slightly, with all the electrons free to relax, and the energy is mapped on E = −Σ J e·e over pairs of unit vectors, so a positive J favours parallel spins.", "The magnons are from linear spin-wave theory without anisotropy.", "The response is on a k-mesh of 64 points, with 292 empty bands and a smearing of 0.05 eV.", "The response leaves out the U with which the crystal was relaxed.", "The Curie–Weiss temperature is much rougher than an ordering temperature, and can have the wrong sign where couplings compete.", "A coupling's neighbours are the number of such pairs that an atom of its first site has, on average.", "With the same couplings, quantum spins S would have mean-field and Curie–Weiss temperatures (S + 1)/S times as large as these classical ones.", "The values leave out spin–orbit coupling.", "The remaining notes are on the crystal's structure and ground state.", "In our tests on oxides, the gap in r²SCAN with a U missed measured ones by 0.5 eV on average, and was about as often too wide as too narrow.", "r²SCAN+U can choose the wrong magnetic order, or give one to a crystal that really has none.", "With a U, an order of the d orbitals can distort a crystal far more than it really does."], "caution": "Some of these results are doubtful; see the notes after them.", "structure": {"cell": {"a": 4.033, "b": 4.026, "c": 11.835, "beta": 90.16}, "sites": [["Ba", "2m", 0.0066, 0, 0.3051], ["La", "1a", 0, 0, 0], ["Co", "2n", 0.4935, 0.5, 0.8459], ["Ta", "1h", 0.5, 0.5, 0.5], ["O", "1f", 0, 0.5, 0.5], ["O", "1g", 0.5, 0, 0.5], ["O", "2m", 0.4975, 0, 0.1308], ["O", "2n", 0.0031, 0.5, 0.8679], ["O", "2n", 0.4951, 0.5, 0.3351]], "relaxed_in": "r²SCAN+U (U = 2.3 eV on Co)", "starting_structure": "a calculated one from the Open Quantum Materials Database"}, "values": {"neel_temperature_K": 151, "mean_field_temperature_K": 238, "curie_weiss_temperature_K": -256, "model_keeps_the_order": true, "magnon_bandwidth_meV": 47, "fastest_magnon_speed_km_per_s": 19, "slowest_magnon_speed_km_per_s": 11, "mean_spins_with_what_they_induce_μB": {"Co": 2.84}, "chief_couplings": [{"pair": "Co–Co", "distance_Å": 3.65, "neighbours": 1, "spins": "opposed", "J_meV": -9.2}, {"pair": "Co–Co", "distance_Å": 4.03, "neighbours": 2, "spins": "opposed", "J_meV": -15.0}, {"pair": "Co–Co", "distance_Å": 4.03, "neighbours": 2, "spins": "opposed", "J_meV": -10.8}, {"pair": "Co–Co", "distance_Å": 5.43, "neighbours": 2, "spins": "parallel", "J_meV": -1.5}, {"pair": "Co–Co", "distance_Å": 5.47, "neighbours": 1, "spins": "parallel", "J_meV": -1.6}, {"pair": "Co–Co", "distance_Å": 5.7, "neighbours": 4, "spins": "parallel", "J_meV": 1.1}, {"pair": "Co–Co", "distance_Å": 8.19, "neighbours": 1, "spins": "opposed", "J_meV": -2.0}]}, "ground_state": {"method": "r²SCAN+U", "program": "dft", "energy_above_hull_meV_per_atom": 16, "magnetic_order": "antiferromagnetic"}, "notes_on_the_results": {"notes": ["In this calculation it is an insulator, with a gap of 0.22 eV. That is judged on a k-mesh, between whose points so narrow a gap may close.", "All of one atom's couplings add up to: Co +61.4 meV. In such a sum each counts as positive where it favours this order. The model fades them out between 7 and 14 Å, and each sum is of the faded ones, though the chief couplings are given whole. In the model, parallel spins lie 64 meV per spin above this order, with the structure held.", "In the model this order is stable against every small turn, so no spiral, canting or other order lies lower.", "The remaining notes are on the crystal's structure and ground state.", "The crystal's structure is within 0.1 Å of space group P4/mmm.", "The crystal's relaxation began in space group P4/mmm with 14 atoms in the primitive cell, and didn't keep that symmetry."]}, "run_times": {"this_property": ["r²SCAN single point (28 atoms, 48 k-points, spin-polarised, light settings): 28 s on 16 vCPUs (AMD EPYC).", "r²SCAN single point with exchange couplings (28 atoms, 64 k-points, spin-polarised): 8.9 min on 16 vCPUs (AMD EPYC).", "UppASD, classical Heisenberg Monte Carlo temperature scan with the model's ground state and spin waves (4 spins and 228 couplings per cell, supercells of some thousands of spins): 28 s on 16 vCPUs (AMD EPYC).", "Together these used 2.6 vCPU-hours."]}}